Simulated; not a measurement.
{"formula": "Au6Sn2Sb", "space_group": "C2/m", "property": "relaxed structure and formation energy", "method": {"name": "r²SCAN", "program": "our DFT code", "known_error": "On alloys and other crystals with few anions or none in our tests, it missed measured formation enthalpies by 0.05 eV per atom and volumes by 1.5% on average. Its competing phases and elements may have used any of our builds. Put on one zero, their energies agreed within 0.13 meV per atom in nine of ten, but about one magnetic run in fifty ended in another state."}, "notes": ["A learned potential took the relaxation's first steps, and DFT finished it. No distortion of lower symmetry was looked for, except any that an order of spins or orbitals brings, so the crystal may be unstable against one.", "The values with spin–orbit coupling rest on a further run, with no atom moved. All the others leave it out. In our tests on six compounds, our DFT code and VASP differed by 0.01 eV per atom on average in the coupling's effect on the formation energy.", "The hull is built from a list of measured and predicted phases of these elements, in the same method. Most of those were relaxed by a learned potential and then loosely by DFT, which in a few left the potential's cell as it was.", "In our tests the cohesive energies of 22 transition metals missed by 0.4 eV per atom on average, and a compound carries its elements' errors in proportion.", "The states at the Fermi level are averaged over about 0.1 eV.", "A label such as Au1 counts that element's sites, in the structure's order.", "The formation energy is relative to fcc Au, grey Sn and rhombohedral Sb.", "Our list of phases has no other structure of this formula, so none was compared.", "r²SCAN puts grey tin, the reference for Sn, about 0.1 eV per atom too far below white tin, the metal (against the real difference in Mehl et al., arXiv:2010.07168). So a metal's formation energy can be about 0.1 eV too high for each Sn atom, as our fit to measured intermetallics also finds, with a wide scatter. That changes its energy above the hull only where elemental Sn is a competing phase."], "structure": {"cell": {"a": 8.454, "b": 5.208, "c": 8.7, "beta": 104.52}, "sites": [["Au", "4i", 0.05, 0, 0.6738], ["Au", "4i", 0.2806, 0, 0.3107], ["Au", "4i", 0.33, 0, 0.9778], ["Sn", "4i", 0.3797, 0, 0.6481], ["Sb", "2a", 0, 0, 0]], "relaxed_in": "r²SCAN", "before_relaxation": {"source": "a calculated one from the Alexandria database", "space_group": "C2/m", "cell": {"a": 8.802, "b": 5.145, "c": 8.704, "beta": 106.19}, "sites": [["Au", "4i", 0.05, 0, 0.6724], ["Au", "4i", 0.2775, 0, 0.2971], ["Au", "4i", 0.3284, 0, 0.9684], ["Sn", "4i", 0.3786, 0, 0.6399], ["Sb", "2a", 0, 0, 0]]}}, "values": {"formation_energy_eV_per_atom": 0.003, "energy_above_hull_meV_per_atom": 71, "cohesive_energy_eV_per_atom": 3.29, "band_gap_eV": 0.0, "states_at_fermi_level_per_eV_per_atom": 0.33, "unenhanced_sommerfeld_coefficient_mJ_per_K2_per_mol_of_atoms": 0.77, "density_g_per_cm3": 13.8, "volume_Å3_per_atom": 20.6, "magnetic_order": "none", "formation_energy_with_spin_orbit_eV_per_atom": 0.013, "band_gap_with_spin_orbit_eV": 0.0, "states_at_fermi_level_with_spin_orbit_per_eV_per_atom": 0.33, "dimensions_of_bonding": 3, "is_polar": false, "nearest_neighbours_Å": {"Au–Au": 2.8, "Au–Sn": 2.8, "Au–Sb": 2.84}, "neighbours": {"Au1": "5 Au at 2.83 to 3.08 Å, 3 Sn (1 at 2.85 and 2 at 2.96 Å) and 1 Sb at 2.97 Å", "Au2": "4 Sn (1 at 2.80, 1 at 2.84 and 2 at 3.00 Å), 4 Au (1 at 2.83, 2 at 2.96 and 1 at 3.03 Å) and 1 Sb at 3.12 Å", "Au3": "5 Au at 2.80 to 3.08 Å, 3 Sb (1 at 2.84 and 2 at 2.96 Å) and 2 Sn at 3.00 and 3.55 Å", "Sn": "9 Au (8 at 2.80 to 3.00 and 1 at 3.55 Å)", "Sb": "10 Au at 2.84 to 3.12 Å"}, "shortest_distances_of_other_pairs_Å": {"Sn–Sn": 3.66, "Sn–Sb": 3.95}, "lowest_mixture_of_other_formulas": [{"formula": "AuSn", "space_group": "P6_3/mmc", "share_of_atoms": 0.444, "formation_energy_eV_per_atom": -0.13, "structure_is_from": "the Materials Project"}, {"formula": "Au", "share_of_atoms": 0.389}, {"formula": "AuSb2", "space_group": "Pa-3", "share_of_atoms": 0.167, "formation_energy_eV_per_atom": -0.059, "structure_is_from": "the Materials Project"}], "energy_above_that_mixture_meV_per_atom": 71}, "notes_on_the_results": {"notes": ["No lower state came from starting with parallel spins."]}, "run_times": {"relaxation_and_ground_state": ["The learned potential PET-MAD, first guess at the structure, which DFT may not use (9 atoms): 14 s on 4 vCPUs (AMD EPYC).", "Our DFT code, r²SCAN single point, 2 runs (9 atoms): 16 s (196 k-points, light settings) and 17 s (64 k-points, spin-polarised) on 4 vCPUs (Intel Xeon).", "Our DFT code, r²SCAN single point, 3 runs (9 atoms): from 9 s (196 k-points, spin-polarised, light settings) to 13 s (500 k-points) on 16 vCPUs, summing to 35 s.", "Our DFT code, r²SCAN relaxation, 2 runs (9 atoms): 15 s (240 k-points, 7 steps) and 50 s (500 k-points, 6 steps) on 16 vCPUs.", "Our DFT code, r²SCAN single point with band energies (9 atoms, 256 k-points, bands at 356 k-points): 9 s on 16 vCPUs (AMD EPYC).", "Our DFT code, r²SCAN single point with density of states (9 atoms, 108 k-points, 864-point k-mesh for the density of states): 9 s on 16 vCPUs (AMD EPYC).", "Our DFT code, r²SCAN+SOC single point with density of states (9 atoms, 108 k-points, 864-point k-mesh for the density of states): 29 s on 16 vCPUs (AMD EPYC).", "Together these used 42 vCPU-minutes."]}}